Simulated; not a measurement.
{"property": "core-level binding energies and their shifts (XPS)", "surface": "bare RuAl(110)", "species": "HBr (hydrogen bromide), adsorbed whole. Its Br is bonded to 1 Ru of the surface.", "structure_from": "r²SCAN+rVV10 in our DFT code relaxed it, after a search with a learned potential. It's the lowest structure found in which the adsorbate stays whole, but the search also met a lower product of a reaction. In that functional it lies at -0.61 eV from the clean slab and the free adsorbate.", "series": ["Core levels after adsorption of the hydrides of Ge, As, Se and Br on bare RuAl(110), changing the element", "Core levels after adsorption of the hydrogen halides on bare RuAl(110), changing the halogen", "Core levels after adsorption of HBr on bare silicides and aluminides, changing the compound"], "slab": "The slab was cut from the bulk crystal, with 4 atomic layers. The lowest 2 are held at the bulk's places. Here its cell has 32 Ru, 32 Al, Br and H in all, on 1.00 nm², which makes 1.00 of the added species per nm².", "definition": "A binding energy is the energy that takes one electron out of that atom's core shell, with the other electrons relaxed and the nuclei held, as in the main line of an X-ray photoelectron spectrum (XPS). It counts from the Fermi level. For a shift from a gas, the clean face's work function is added. A shift is this line less the other, so that a positive one is a higher binding energy. Its initial-state part is the change in the depth of the shell's Kohn–Sham level without a hole, and its final-state part is the rest, which is negative where the hole is better screened. Satellites, multiplets and vibrations are left out.", "method": "Plane-wave PAW DFT in VASP 6.6.1, in r²SCAN, RPBE and PBEsol, all on that one structure, with a cutoff of 450 eV, real-space projectors, Gaussian smearing of 0.15 eV, a Γ-centred 3×3 mesh, and the Coulomb kernel cut off across the vacuum. The PAW files are Ru, Al_GW, Br_GW and H. Each energy is the difference of two self-consistent total energies, with and without the hole (ΔSCF). The hole is spherical and has no spin, and the rest of the core is frozen. The runs have no spin. The electron goes to the Fermi level. Our own classical correction, for a charge and its mirror image with the calculated dipole, takes out the repulsion of the hole's periodic images. Charges are Bader's, from critic2, and count the hole's own. They're only a rough guide to a shift, since a hole makes its atom's basin swell, and the border between two atoms of one element moves easily. So a species' gain of Bader electrons overstates what the hole draws from the slab, most of all where its atom is bonded to the surface. A bond here is a distance within about 0.4 Å of the sum of two covalent radii.", "scale": "The calculation gives only differences, so each functional is made to match one measured line of each element, which no shift depends on: Br 3d5/2 at 77.36 eV in HBr gas (as given by Beach, 1985); Ru 3d5/2 at 280 eV from the Fermi level in ruthenium (as given by the X-Ray Data Booklet); Al 2p3/2 at 72.7 eV from the Fermi level in aluminium (as given by Preobrajenski et al., 2021).", "known_errors": "Our lab check was on faces of metals, clean and with atoms or small molecules. r²SCAN missed 19 measured shifts of the substrate's own top atoms by 0.07 eV on average, or 20% of their mean size (RPBE by 0.06 eV and PBEsol by 0.06 eV), and by 0.1 at most, and had the right sign in 15 of the 15 of 0.2 eV or more. It missed 34 binding energies by 0.20 eV on average, or 0.05% (RPBE by 0.26 eV and PBEsol by 0.27 eV), and by 0.7 at most. In a change of those from one species or surface to another it missed by 0.29 eV, or 23% of the changes' mean size. That met our own marks. It had no case like this one, with such a species on this sort of substrate, so these values' errors may be larger. The scale of Ru and Al is set in a metallic crystal, and carries over to other materials less well. On such scales r²SCAN's binding energies of gases were off from measurements by -0.1 to +0.1 eV for Sn, -1.2 to -0.3 eV for Ti, -1.1 to -0.3 eV for Cr, +0.3 to +0.4 eV for Fe and +0.2 to +0.9 eV for Co (at most 0.3%), and no other element was tested. A distance between such a line and another element's has that error too, and shifts between like compounds should be surer. On the molecules by which we chose the PAW files, r²SCAN's shifts differed on average from those of all-electron PySCF, whose whole core relaxes, by 0.08 eV for Br (3%; 4 molecules; 0.01 eV in the final-state part alone), 0.34 eV for Ru (5%; 3 molecules; 0.07 eV in the final-state part alone) and 0.15 eV for Al (6%; 6 molecules; 0.09 eV in the final-state part alone). In tests on Al, Cu or Ru, a line moved by 0.02 eV on average and 0.07 at most with the holes twice as far apart, at the same coverage (6 holes, in PBEsol); by 0.01 eV on average and 0.02 at most with a finer k-mesh (6 holes, in PBEsol); by 0.04 eV on average and 0.14 at most with a cutoff of 600 eV and exact projectors (6 holes, in r²SCAN). At the top of a tall species the holes' distance moved one by 0.11 eV. No thicker slab of a metal was tested. No shift of a surface species from a free molecule was checked against measurements, and such a one also has the error of the face's vacuum level. The lines are for this coverage, and include the field of the species in the other cells. In three PBEsol tests outside metals, a quarter of the coverage moved a line by 0.14 to 0.37 eV, or 14 to 27% of the species' change to the vacuum level. A line also depends on its structure: bonds 0.02 Å shorter moved one molecule's Hf 4f by 0.22 eV.", "substrate": {"about": "Its own lines are of a hole in a supercell of 128 atoms of the bulk crystal, at the slab's calculated lattice. The scales' crystals have lattices of their own, so even a pure metal's line can differ a little from the one that sets its scale.", "binding_energy_eV": {"Ru 3d5/2": {"r²SCAN": 278.67, "RPBE": 278.71, "PBEsol": 278.68}, "Al 2p3/2": {"r²SCAN": 71.62, "RPBE": 71.71, "PBEsol": 71.67}}, "clean_face's_work_function_eV": {"r²SCAN": 4.75, "RPBE": 4.58, "PBEsol": 4.8}, "work_function_with_the_species_in_r²SCAN_eV": 4.26}, "lines": [{"line": "Br 3d5/2", "atom": "Br1", "which_is": "Br in HBr, bonded to H, and to Ru of the surface", "atoms_like_it_with_itself": 1, "bond_lengths_ang": {"H": [1.44], "surface Ru": [2.63]}, "height_over_the_clean_face's_outermost_heavy_atom_ang": 2.7, "binding_energy_eV": {"r²SCAN": 70.75, "RPBE": 70.71, "PBEsol": 70.68}, "shifts": [{"from": "free HBr's Br bonded to H", "eV": {"r²SCAN": -1.86, "RPBE": -2.07, "PBEsol": -1.88}, "initial-state_part_in_r²SCAN_eV": 1.5, "final-state_part_in_r²SCAN_eV": -3.36}], "in_r²SCAN": {"bader_charge_without_and_with_the_hole_e": [-0.11, 0.22], "species'_gain_of_bader_electrons_with_the_hole": 0.66, "correction_for_the_hole's_images_already_included_eV": -0.01}}, {"line": "Ru 3d5/2", "atom": "Ru2", "which_is": "surface Ru bonded to 6 Al and 4 Ru, and to Br of the species", "atoms_like_it_with_itself": 1, "bond_lengths_ang": {"Al": [2.58, 2.58, 2.58, 2.59, 2.63, 2.64], "Ru": [3.01, 3.01, 3.04, 3.04], "species Br": [2.63]}, "height_over_the_clean_face's_outermost_heavy_atom_ang": 0.1, "binding_energy_eV": {"r²SCAN": 278.74, "RPBE": 278.77, "PBEsol": 278.76}, "shifts": [{"from": "the substrate's own line", "eV": {"r²SCAN": 0.07, "RPBE": 0.06, "PBEsol": 0.08}, "initial-state_part_in_r²SCAN_eV": 0.18, "final-state_part_in_r²SCAN_eV": -0.11}], "in_r²SCAN": {"bader_charge_without_and_with_the_hole_e": [-1.64, -1.48], "correction_for_the_hole's_images_already_included_eV": 0.0}}], "agreement_of_the_functionals": {"shifts_whose_sign_they_agree_on": 1, "shifts_whose_sign_they_disagree_on": 0, "other_shifts_within_0.1_eV_of_zero_in_one_or_more": 1, "their_mean_span": "0.11 eV, or 11% of the shifts' mean size"}, "clean_face's_top_atoms'_binding_energies_in_r²SCAN_eV": ["Ru bonded to 6 Al and 4 Ru, 0.0 Å deep: 278.53", "Ru bonded to 8 Al and 6 Ru, 2.1 Å deep: 278.81"], "structure": {"about": "In Å, with z along the outward normal. The atoms with lines are numbered, and the rest of the species and the slab's nearest atoms follow.", "cell_ang": [[11.907, 0.0, 0.0], [-5.954, 8.42, 0.0], [0.0, 0.0, 20.0]], "atoms": ["Br1 0.00 0.00 0.00", "Ru2 -0.10 0.00 -2.63", "H -1.37 0.05 0.42", "Al 1.40 2.10 -2.76", "Al -1.60 -2.10 -2.76", "Al -1.60 2.11 -2.76", "Al 1.39 -2.10 -2.76", "Al -1.58 0.00 -4.82", "Al 1.38 0.00 -4.81", "Ru 2.90 0.00 -2.75", "Ru -3.11 0.01 -2.75", "Ru -0.10 -2.09 -4.83", "Ru -0.10 2.10 -4.83"]}, "run_times": ["the ground state of a slab in VASP, in PBEsol and then RPBE and then r²SCAN (66 atoms): 662 s on 16 vCPUs (AMD EPYC).", "a core hole of a slab in VASP, in PBEsol and then RPBE and then r²SCAN, 2 runs (66 atoms): 1,206 to 1,452 s each on 16 vCPUs (AMD EPYC)."]}